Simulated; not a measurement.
{"formula": "Ba2MgZn3Ga4", "space_group": "P-4m2", "property": "electric field gradients and quadrupole couplings", "method": {"name": "r²SCAN", "program": "dft", "known_error": "In our tests on 74 crystals, 83 quadrupole couplings of various elements lay typically 10% from the measured ones, and within 25% four times in five, though small ones can be far off."}, "notes": ["The gradients are for atoms at rest. Vzz is the tensor's principal value of largest size. A coupling is the size of eQVzz/h, for the isotope's tabulated quadrupole moment Q (Stone, IAEA, INDC(NDS)-0833, 2021). A site's number counts its element's sites in the structure's order."], "caution": "Some of these results are doubtful; see the notes after them.", "values": {"sites": {"Ba": {"Vzz_1e21_V_per_m2": 4.89, "asymmetry": 0.27, "isotope": "137Ba", "quadrupole_coupling_size_MHz": 27.9, "highest_NQR_line_MHz": 14.1}, "Mg": {"Vzz_1e21_V_per_m2": -0.59, "asymmetry": 0.0, "isotope": "25Mg", "quadrupole_coupling_size_MHz": 2.82, "highest_NQR_line_MHz": 0.846}, "Zn1": {"Vzz_1e21_V_per_m2": -0.28, "asymmetry": 0.0, "isotope": "67Zn", "quadrupole_coupling_size_MHz": 0.834, "highest_NQR_line_MHz": 0.25}, "Zn2": {"Vzz_1e21_V_per_m2": -0.12, "asymmetry": 0.14, "isotope": "67Zn", "quadrupole_coupling_size_MHz": 0.364, "highest_NQR_line_MHz": 0.109}, "Ga1": {"Vzz_1e21_V_per_m2": -5.51, "asymmetry": 0.0, "Vzz_axis": "along c", "isotope": "69Ga", "quadrupole_coupling_size_MHz": 22.8, "highest_NQR_line_MHz": 11.4}, "Ga2": {"Vzz_1e21_V_per_m2": -5.36, "asymmetry": 0.0, "Vzz_axis": "along c", "isotope": "69Ga", "quadrupole_coupling_size_MHz": 22.2, "highest_NQR_line_MHz": 11.1}, "Ga3": {"Vzz_1e21_V_per_m2": -1.97, "asymmetry": 0.32, "Vzz_axis": "at right angles to c", "isotope": "69Ga", "quadrupole_coupling_size_MHz": 8.16, "highest_NQR_line_MHz": 4.15}}}, "structure": {"cell": {"a": 4.529, "c": 11.131}, "sites": [["Ba", "2g", 0, 0.5, 0.2568], ["Mg", "1a", 0, 0, 0], ["Zn", "1b", 0.5, 0.5, 0], ["Zn", "2g", 0, 0.5, 0.6256], ["Ga", "1c", 0.5, 0.5, 0.5], ["Ga", "1d", 0, 0, 0.5], ["Ga", "2g", 0, 0.5, 0.8638]], "relaxed_in": "r²SCAN", "starting_structure": "a calculated one from the Alexandria database"}, "ground_state": {"method": "r²SCAN", "program": "dft", "energy_above_hull_meV_per_atom": 51, "magnetic_order": "none"}, "notes_on_the_results": {"notes": ["By Löwdin's projections, Ga1's p orbital along the axis of Vzz holds 0.95 electrons, and the two across it 0.75 each on average; Ga2's p orbital along the axis of Vzz holds 0.94 electrons, and the two across it 0.75 each on average; Ga3's p orbital along the axis of Vzz holds 0.99 electrons, and the two across it 0.97 each on average. These counts move charge from anions to cations, so they compare only between sites with like neighbours, and to about 0.03 electron. In our tests an imbalance of under 0.2 electron followed the gradient poorly.", "At Ba, Mg, Zn1 and Zn2, a coarser mesh of k-points may change the gradient by up to a quarter, or by 0.04 × 10²¹ V/m² where it is small."]}, "run_times": {"this_property": ["r²SCAN single point with electric field gradients (10 atoms, 1,620 k-points): 32 s on 16 vCPUs (AMD EPYC).", "r²SCAN single point with electric field gradients (10 atoms, 784 k-points): 53 s on 4 vCPUs (AMD EPYC).", "r²SCAN single point (10 atoms, 384 k-points): 41 s on 4 vCPUs (AMD EPYC).", "Together these used 15 vCPU-minutes."]}}